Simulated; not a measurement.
{"formula": "Ca3ZrSi2O9", "space_group": "P2_1/c", "property": "point defect", "of": {"defect": "interstitial H"}, "method": {"name": "r²SCAN supercell at one k-point, searched from several starting structures in PBEsol, corrected for its size, and set against HSE06's band edges", "program": "VASP 6.6.1, with our DFT code for the band edges and the permittivity, and pydefect 0.10.1 for the correction", "known_error": "Hydrogen's levels were 0.07 eV from measured ones on average in eight semiconductors, though in wide gaps it came out deep where a shallow state is also seen; formation energies were 0.5 eV off for Schottky and Frenkel pairs, nearly all in halides, and a like calculation of neutral oxygen vacancies was 0.8 eV off."}, "notes": ["Charges from +1 to −3 were calculated, in a supercell of 120 atoms whose images lie 12.6 Å apart. There, at one mean-value k-point, away from Γ, VASP relaxed 16 defect structures with PBEsol, and then, with r²SCAN, the best at each charge that the defect held. A relaxation stops, often at its first step in the second functional, once it is predicted to gain under 4 meV more in the first or 8 meV in the second, and that gain is counted. One that runs out of steps may have up to 50 meV left. The size correction (after Kumagai and Oba) uses a static permittivity of 10.1 to 12.6 by axis.", "The remaining notes are on the crystal's structure and ground state.", "The gap in r²SCAN is typically 20 to 30% too narrow, by our tests."], "caution": "Some of these results are doubtful; see the notes after them.", "values": {"host_band_gap_eV": 6.33, "stable_charges": [1, -1], "transition_levels": [{"charges": "+1/-1", "above_valence_band_eV": 4.18, "below_conduction_band_eV": 2.15}], "formation_energy_with_fermi_level_at_valence_band_top_eV": {"+1": -2.11, "-1": 6.25, "-2": 12.74}, "formation_energy_with_fermi_level_in_mid_gap_eV": 1.05, "growth_for_these_energies": {"favours_the_defect": "most", "chemical_potentials_from_elements_at_0_K_eV": {"H": -0.71}, "in_equilibrium_with": ["H₂ gas at 1000 K and 1 bar"]}}, "structure": {"cell": {"a": 7.374, "b": 10.181, "c": 10.425, "beta": 91.09}, "sites": [["Ca", "4e", 0.1183, 0.1721, 0.0883], ["Ca", "4e", 0.3646, 0.0788, 0.3871], ["Ca", "4e", 0.3732, 0.6955, 0.4003], ["Zr", "4e", 0.1228, 0.5643, 0.1149], ["Si", "4e", 0.1674, 0.6234, 0.6833], ["Si", "4e", 0.4017, 0.1352, 0.809], ["O", "4e", 0.0856, 0.0047, 0.2532], ["O", "4e", 0.095, 0.111, 0.511], ["O", "4e", 0.1063, 0.7363, 0.2436], ["O", "4e", 0.1418, 0.6191, 0.5308], ["O", "4e", 0.3061, 0.5002, 0.2631], ["O", "4e", 0.3425, 0.6083, 0.0154], ["O", "4e", 0.3557, 0.235, 0.2246], ["O", "4e", 0.3792, 0.1679, 0.9585], ["O", "4e", 0.3834, 0.6063, 0.7265]], "relaxed_in": "r²SCAN", "starting_structure": "a measured one from the Crystallography Open Database"}, "ground_state": {"method": "r²SCAN", "program": "our DFT code", "energy_above_hull_meV_per_atom": 0, "magnetic_order": "none"}, "notes_on_the_results": {"notes": ["Aligned by the mean electrostatic potential, HSE06's valence-band top lies 0.77 eV below r²SCAN's, and its conduction-band bottom 0.36 eV above r²SCAN's, whose gap is 5.21 eV with the supercell's settings. Unless it is said below, a deep level stays put while those edges move, so its depth changes by that edge's shift.", "The level (+1/−1) takes more than one electron at once (negative U), and there the charge 0 lies 1.11 eV higher.", "At a charge of +1, it has 1 O at 1.00 Å. At a charge of −1, it has 1 Si at 1.70 Å and 1 Zr at 2.09 Å.", "With the Fermi level at the valence-band top, the formation energy is 3.18 eV at a charge of 0. By these runs that charge is never stable.", "H₂ is taken as no richer than at 1000 K and 1 bar, and all else is at 0 K. Steam and hydrogen's other gaseous compounds are counted only as solids at 0 K, so in a crystal that hydrogen reduces easily the true formation energy is higher. With the Fermi level less than 2.11 eV above the valence-band top, or less than 0.08 eV below the conduction-band bottom, its energy is below zero, so it would form until it had pushed the Fermi level back.", "At a charge of −2, where it isn't stable, the last carriers may be the band's own, which only so small a cell holds near the defect. Only its likeliest places were calculated, so a lower one may have been missed. Only the nearest neighbours are listed, so longer bonds may be left out. HSE06 often makes so wide a gap too narrow, by a few tenths of an eV or, in the widest, by over 2 eV, so levels may lie further from one edge or both than is given, and one just inside the true gap may be missed. The edges' error also passes into the formation energies of charged states, and of those with a shallow or localised carrier."]}, "run_times": {"this_property": ["Our DFT code, r²SCAN single point (60 atoms, 12 k-points): 11 s on 16 vCPUs (AMD EPYC).", "Our DFT code, HSE06 single point with band energies (60 atoms, 12 k-points, bands at 4 k-points): 5.7 min on 32 vCPUs (AMD EPYC).", "Our DFT code, r²SCAN single point with band energies (60 atoms, 36 k-points, bands at 4 k-points): 20 s on 16 vCPUs (AMD EPYC).", "Our DFT code, r²SCAN DFPT Γ-point phonons, permittivity and Born charges with their ground state (60 atoms, 12 k-points, further k-points of its own for the field's response): 5.7 min on 16 vCPUs (AMD EPYC).", "pydefect, finite-size charge corrections, 17 runs: 2 to 5 s each on 4 vCPUs, summing to 52 s.", "Its runs, timed or not, include those on the perfect crystal, and any on an element, but not those behind its hull of competing phases."]}}